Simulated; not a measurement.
{"formula": "C14H16MnN2O6", "space_group": "P2_1/c", "property": "magnetic ground state among collinear orders", "method": {"name": "r²SCAN+rVV10", "program": "dft", "known_error": "On insulators without a U in our tests, it told rightly whether a magnet has a net moment or is an antiferromagnet in 124 of 135, missed measured ordered moments by 0.4 μB on average, and gave an order to 9 of 22 that really have none. Its competing phases and elements may have used any of our builds. Put on one zero, their energies agreed within 0.13 meV per atom in nine of ten, but about one magnetic run in fifty ended in another state."}, "notes": ["The moments are spins alone, and a site's is that within a sphere whose radius is about 0.4 of its atom's shortest bond.", "Without a U, the gap in r²SCAN+rVV10 of a compound with moments on an open d shell can be several times too narrow."], "caution": "Some of these results are doubtful; see the notes after them.", "values": {"magnetic_order": "ferromagnetic", "kind_of_order_is_decided_in_this_method": false, "net_moment_μB_per_formula_unit": 5.0, "magnetisation_T": 0.17, "site_moments_μB": {"Mn": 4.2}, "list_of_orders": [{"order": "spins opposed in none of the Mn–Mn pairs at 6.15 Å, none at 6.99 Å and all at 9.92 Å", "energy_meV_per_magnetic_atom": 0.0}, {"order": "parallel spins", "energy_meV_per_magnetic_atom": 0}, {"order": "spins opposed in half of the Mn–Mn pairs at 6.15 Å, all at 6.99 Å and none at 9.92 Å", "energy_meV_per_magnetic_atom": 0.1}, {"order": "spins opposed in half of the Mn–Mn pairs at 6.15 Å, all at 6.99 Å and all at 9.92 Å", "energy_meV_per_magnetic_atom": 0.1}, {"order": "spins opposed in all of the Mn–Mn pairs at 6.15 Å, none at 6.99 Å and all at 9.92 Å", "energy_meV_per_magnetic_atom": 0.2}]}, "structure": {"cell": {"a": 9.916, "b": 10.128, "c": 6.993, "beta": 103.08}, "sites": [["N", "4e", 0.1586, 0.1596, 0.0854], ["H", "4e", 0.0162, 0.2038, 0.6355], ["H", "4e", 0.1754, 0.7252, 0.6237], ["H", "4e", 0.1856, 0.6246, 0.8], ["H", "4e", 0.3149, 0.0363, 0.0483], ["H", "4e", 0.4047, 0.0485, 0.5691], ["H", "4e", 0.412, 0.6663, 0.3187], ["H", "4e", 0.4181, 0.7046, 0.9881], ["H", "4e", 0.4731, 0.6357, 0.5717], ["Mn", "2a", 0, 0, 0], ["C", "4e", 0.1197, 0.217, 0.6124], ["C", "4e", 0.1566, 0.5278, 0.1362], ["C", "4e", 0.2055, 0.1091, 0.6076], ["C", "4e", 0.2879, 0.1389, 0.0646], ["C", "4e", 0.3373, 0.1319, 0.5767], ["C", "4e", 0.3831, 0.2395, 0.0616], ["C", "4e", 0.4728, 0.7079, 0.4556], ["O", "4e", 0.0671, 0.5433, 0.2359], ["O", "4e", 0.1629, 0.6313, 0.6565], ["O", "4e", 0.2101, 0.6209, 0.0581]], "relaxed_in": "r²SCAN+rVV10", "starting_structure": "a measured one from the Crystallography Open Database"}, "ground_state": {"method": "r²SCAN+rVV10", "program": "dft", "energy_above_hull_meV_per_atom": 142}, "notes_on_the_results": {"notes": ["By their coarse meshes of k-points, the list's energies can be several meV off.", "The lowest orders that were compared lie within 1 meV per magnetic atom of each other, so in this method the crystal would order only below about 10 K, if at all, unless other pairs of spins couple more strongly.", "Its volume ends 5% smaller than in the measured structure from which it began. The calculation leaves out thermal and zero-point expansion.", "The magnetic order is undecided, since the lowest states are too close to rank with confidence. One of them has opposed spins and no net moment, and the values are for another.", "This is the lowest state found from eight collinear starts. The list's distances and energies, per Mn, are from rougher runs with fewer k-points, on the structure relaxed from parallel spins. With the full k-points, and relaxed only where that promised a gain, the best other state lies within 0.1 meV per Mn of it. The list leaves out further states, from +0.1 up."]}}